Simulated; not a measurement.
{"formula": "AgAuIn2S4", "space_group": "I-42m", "property": "second-order optical susceptibility", "method": {"name": "r²SCAN perturbation theory to third order, for the electrons at low frequency with the ions held, on the structure from r²SCAN+rVV10", "program": "The DFT code, with our own scripts for the figures over directions", "known_error": "The error of these figures isn't known, since our tests against measurement counted no such run."}, "notes": ["The response has local fields but no excitons, and keeps r²SCAN's own gap, which is about 0.2 eV on its k-mesh, though a mesh can miss the band edges.", "A direction in square brackets is a lattice vector's.", "If spin–orbit coupling, which this response leaves out, makes the real gap narrower than r²SCAN's is without it, the electrons' response is probably larger, and if it closes or inverts the gap these values don't hold.", "The remaining notes are on the crystal's structure and ground state.", "The ground state's two gaps alone don't show whether spin–orbit coupling has inverted the bands.", "r²SCAN+rVV10 puts Cu's and Ag's filled d levels too high, so such a compound's gap is typically 0.6 to 1.1 eV too narrow, and can close."], "caution": "Some of these results are doubtful; see the notes after them.", "values": {"powder_d_pm_per_V": null, "largest_d_with_pump_and_harmonic_polarised_alike_pm_per_V": null}, "structure": {"cell": {"a": 5.677, "c": 11.906}, "sites": [["Ag", "2a", 0, 0, 0], ["Au", "2b", 0, 0, 0.5], ["In", "4d", 0, 0.5, 0.25], ["S", "8i", 0.2477, 0.2477, 0.3729]], "relaxed_in": "r²SCAN+rVV10", "starting_structure": "a calculated one from the Alexandria database"}, "ground_state": {"method": "r²SCAN+rVV10", "program": "dft", "energy_above_hull_meV_per_atom": 94, "magnetic_order": "none"}, "notes_on_the_results": {"notes": ["This run failed a check, so its figures are only in these notes, as calculated, and aren't given as values. In r²SCAN+rVV10 the gap is only 0.13 eV, under our limit of 0.3 eV, below which a response of third order may be far off. In r²SCAN+rVV10 the least direct gap is only 0.13 eV, under our limit of 0.7 eV, below which a response of third order depends strongly on the gap, and may not be converged.", "d = χ⁽²⁾/2 in pm/V, with x, y and z along a, b and c: d₁₄ = +466, and symmetry gives the rest.", "Kurtz and Perry's root mean square over orientations, as for a powder, is 394 pm/V. With the pump and its harmonic polarised alike, d reaches 538 pm/V, along [221].", "The electrons' refractive index at low frequency is 3.172 for light polarised across c and 2.965 along it. Miller's ratio, the powder's d over the cube of the mean susceptibility of 8.64, is 0.611 pm/V. The run bounds its own numerical error at 0.20 pm/V in an entry of d.", "A vibration at Γ is imaginary, at 33i cm⁻¹, so in r²SCAN+rVV10 the crystal would distort, unless zero-point motion or heat holds it. The values are for the structure as it stands."]}, "run_times": {"this_property": ["r²SCAN DFPT Raman tensors and χ⁽²⁾ with their ground state (8 atoms, 4×4×4 k-mesh, 8×8×8 k-mesh for the density and further k-points of its own for the field's response): 10 min on 16 vCPUs (Intel Xeon)."]}}